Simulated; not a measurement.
{"formula": "TaMnRuPt", "space_group": "Pmmm", "property": "altermagnetism and spin splitting", "method": {"name": "r²SCAN", "program": "dft", "known_error": "Its classing of a given order agreed with a second analysis for all 137 antiferromagnets in our tests, so it is as sure as the calculated order and structure."}, "notes": ["The values leave out spin–orbit coupling.", "The remaining notes are on the crystal's structure and ground state.", "r²SCAN can give a metal moments that are too large, or that the real one lacks, and can choose the wrong order."], "caution": "The crystal's structure or ground state is in some doubt; see the notes after the results.", "structure": {"cell": {"a": 3.641, "b": 3.923, "c": 4.191}, "sites": [["Ta", "1a", 0, 0, 0], ["Mn", "1g", 0, 0.5, 0.5], ["Ru", "1f", 0.5, 0.5, 0], ["Pt", "1d", 0.5, 0, 0.5]], "relaxed_in": "r²SCAN", "starting_structure": "a calculated one from the Alexandria database"}, "values": {"is_altermagnet": false, "largest_spin_moment_within_a_sphere_μB": 3.63}, "ground_state": {"method": "r²SCAN", "program": "dft", "energy_above_hull_meV_per_atom": 86, "magnetic_order": "antiferromagnetic"}, "notes_on_the_results": {"notes": ["In the calculated order, spins are parallel out to 3.92 Å, and opposed in half of the Mn–Mn pairs at 4.19 Å and in none at 5.35 Å. The real crystal's pattern can be another.", "It isn't an altermagnet, since a translation takes one spin's atoms to the other's, which makes the two spins' bands the same at every k-point. None of the orders that were searched is one.", "The remaining notes are on the crystal's structure and ground state.", "In its magnetic order, a distortion shifts atoms by up to 0.02 Å, which is averaged out in the structure that is given."]}}